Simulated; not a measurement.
{"formula": "LiNiH3", "space_group": "Pm-3m", "property": "surface energy and work function", "of": {"face": "(1 1 1)", "termination": "half a plane of Ni, with LiH3 at 0.93 Å beneath it as cut"}, "method": {"name": "r²SCAN on a slab", "program": "dft", "known_error": "In our r²SCAN tests, work functions were 0.2 eV too low on average and up to 0.7 (37 faces of 16 crystals), and five elements' mean surface energies within 21% of measurement; compounds' are untested."}, "notes": ["The slab has no spin, so any moment that Ni would take up at the face is left out.", "The surface stress is rough: in our test on one face of a metal, it went from 0.8 to 1.9 N/m with the mesh and the thickness.", "The cut leaves half of one plane on each side, and a face that ends in a whole plane can have very different values.", "The cut breaks 33.5 Li–H (2.27 Å) and 16.7 Ni–H (1.61 Å) bonds per nm², for the two new faces together.", "The slab is bare and stoichiometric. A learned potential (PET-OMat) chose its cut and starting positions, from which r²SCAN relaxed it. A reconstruction may have been missed, and no other thickness was tried."], "structure": {"cell": {"a": 3.216}, "sites": [["Li", "1a", 0, 0, 0], ["Ni", "1b", 0.5, 0.5, 0.5], ["H", "3c", 0, 0.5, 0.5]], "relaxed_in": "r²SCAN", "starting_structure": "a calculated one from the Materials Cloud three-dimensional crystals database, as copied in the data set Massive Atomic Diversity", "slab": {"atoms": 60, "thickness_A": 11.1, "surface_cell": {"a": 4.55, "b": 7.88, "gamma": 90.0}}}, "values": {"surface_energy_J_per_m2": 1.31, "work_function_eV": 4.02, "tensile_surface_stress_averaged_over_directions_N_per_m": 1.1, "outer_atoms_move_out_from_slab_middle_A": {"Ni": -0.98}}, "ground_state": {"method": "r²SCAN", "program": "dft", "energy_above_hull_meV_per_atom": 0, "magnetic_order": "none"}, "notes_on_the_results": {"notes": ["Another cut of this face gives 1.3 J/m², as the mean of its two sides."]}, "run_times": {"this_property": ["The learned potential PET-OMat, first guess at the structure, which DFT may not use (5 atoms): 8 s on 4 vCPUs (AMD EPYC).", "The learned potential PET-OMat, screening and relaxations of candidate slabs, 3 runs (at most 112 atoms): from 42 s (1 face) to 4.3 min (7 faces) on 16 vCPUs (AMD EPYC), summing to 6.0 min.", "r²SCAN relaxation in a fixed cell, 5 runs (cell with vacuum): from 14 s (25 atoms, 144 k-points, 4 steps) to 61 s (60 atoms, 40 k-points, 5 steps) on 16 vCPUs (Intel Xeon), summing to 2.6 min.", "r²SCAN single point, 5 runs (cell with vacuum): from 19 s (25 atoms, 289 k-points) to 65 s (60 atoms, 84 k-points) on 16 vCPUs (Intel Xeon), summing to 3.7 min.", "r²SCAN single point, 4 runs: from 16 s (5 atoms, 6,069 k-points) to 1.8 min (10 atoms, 2,940 k-points) on 4 vCPUs (Intel Xeon), summing to 3.8 min.", "Together these used 3.6 vCPU-hours.", "These runs were for 5 cuts of its faces together."]}}